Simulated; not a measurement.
{"formula": "NaZn4As3", "space_group": "R-3m", "property": "Seebeck coefficient against doping and temperature", "of": {"carriers": "electrons"}, "method": {"name": "Boltzmann equation at a constant relaxation time, on HSE06's bands with spin–orbit coupling, as our own script fitted them to its levels and r²SCAN's", "program": "The DFT code and BoltzTraP2 26.3.1", "known_error": "In our tests on 16 doped crystals with gaps under 1 eV in r²SCAN, it missed 66 measured coefficients by 20 μV/K in the median, and nine in ten by under 70. Our checks add no k-points between the lines that a note describes, so a value can occasionally be off by several times what they show, above all where many bands cross near an edge, as in a supercell."}, "notes": ["Each mass is that of one parabolic band with as many electrons and the same conductivity or Seebeck coefficient. Those are of the electrons alone, and count the undoped crystal's own among them.", "The values without an axis are for grains of all orientations side by side.", "While one sign of carrier conducts, the coefficient depends on how the relaxation time changes with energy, and not on its length. The second set of values has scattering in proportion to the density of states, which in doped crystals missed measurements by more, nearly always falling short, and sometimes had the wrong sign.", "The highest power factor is sought among the dopings of 10¹⁷ to 10²¹ per cm³ that give the coefficient the carriers' own sign, and leave the Fermi level within 0.5 eV of the gap.", "Doping only moves the Fermi level in the static crystal's bands, which is crude at 10²¹ per cm³. Phonon drag and polarons are left out, and whether the crystal can be so doped or so heated isn't calculated."], "caution": "Some of these results are doubtful; see the notes after them.", "values": {"net_doping_per_cm3": [1e+18, 1e+19, 1e+20, 1e+21], "seebeck_coefficient_microvolt_per_K": {"300 K": [-526, -329, -145, -32], "600 K": [-604, -412, -220, -60], "900 K": [-368, -446, -262, -84]}, "seebeck_coefficient_with_scattering_by_density_of_states_microvolt_per_K": {"300 K": [-486, -291, -115, -28], "600 K": [-547, -373, -183, -50], "900 K": [-93, -389, -229, -70]}, "seebeck_coefficient_by_axis_microvolt_per_K": {"a": {"300 K": [-530, -333, -149, -34], "600 K": [-610, -418, -226, -64], "900 K": [-354, -451, -269, -88]}, "c": {"300 K": [-513, -316, -129, -15], "600 K": [-581, -385, -190, -33], "900 K": [-455, -418, -227, -53]}}, "conductivity_over_relaxation_time_1e18_per_ohm_m_s": {"300 K": [0.11, 1.1, 11, 95], "600 K": [0.11, 1.1, 10, 93], "900 K": [0.25, 1.0, 10, 89]}, "conductivity_over_relaxation_time_by_axis_1e18_per_ohm_m_s": {"a": {"300 K": [0.13, 1.3, 13, 130], "600 K": [0.13, 1.3, 13, 120], "900 K": [0.32, 1.3, 13, 120]}, "c": {"300 K": [0.073, 0.72, 6.6, 31], "600 K": [0.059, 0.59, 5.5, 30], "900 K": [0.11, 0.5, 4.6, 28]}}, "undoped_seebeck_coefficient_microvolt_per_K": {"300 K": -246, "600 K": -280, "900 K": -244}, "undoped_seebeck_coefficient_with_scattering_by_density_of_states_microvolt_per_K": {"300 K": 787, "600 K": 226, "900 K": 53}, "undoped_seebeck_coefficient_by_axis_microvolt_per_K": {"a": {"300 K": -126, "600 K": -236, "900 K": -221}, "c": {"300 K": -941, "600 K": -544, "900 K": -395}}, "undoped_conductivity_over_relaxation_time_1e18_per_ohm_m_s": {"300 K": 7.3e-06, "600 K": 0.013, "900 K": 0.21}, "undoped_conductivity_over_relaxation_time_by_axis_1e18_per_ohm_m_s": {"a": {"300 K": 9.3e-06, "600 K": 0.017, "900 K": 0.28}, "c": {"300 K": 3.2e-06, "600 K": 0.0057, "900 K": 0.083}}, "undoped_carriers_of_each_sign_per_cm3": {"300 K": 37000000000000.0, "600 K": 8e+16, "900 K": 1.4e+18}, "fermi_level_above_the_conduction_band_bottom_eV": {"300 K": [-0.09, -0.03, 0.05, 0.27], "600 K": [-0.24, -0.12, 0.01, 0.27], "900 K": [-0.36, -0.23, -0.04, 0.26]}, "conductivity_mass_in_electron_masses": {"300 K": [0.25, 0.25, 0.26, 0.3], "600 K": [0.27, 0.27, 0.27, 0.3], "900 K": [0.28, 0.28, 0.28, 0.32]}, "seebeck_mass_in_electron_masses": {"300 K": [1.3, 1.3, 1.3, 1.1], "600 K": [1.2, 1.2, 1.2, 1.0], "900 K": [1.2, 1.2, 1.2, 0.98]}, "highest_power_factor_over_relaxation_time_1e10_W_per_m_K2_s": {"300 K": 23, "600 K": 57, "900 K": 88}, "doping_at_that_power_factor_per_cm3": {"300 K": 1e+20, "600 K": 3e+20, "900 K": 4e+20}, "seebeck_coefficient_at_that_power_factor_microvolt_per_K": {"300 K": -148, "600 K": -147, "900 K": -160}, "gap_of_these_bands_eV": 0.66}, "structure": {"cell": {"a": 4.134, "c": 32.785}, "sites": [["Na", "3a", 0, 0, 0], ["Zn", "6c", 0, 0, 0.1992], ["Zn", "6c", 0, 0, 0.4084], ["As", "3b", 0, 0, 0.5], ["As", "6c", 0, 0, 0.2737]], "relaxed_in": "r²SCAN", "starting_structure": "a measured one from the Crystallography Open Database"}, "ground_state": {"method": "r²SCAN", "program": "dft", "energy_above_hull_meV_per_atom": 0, "magnetic_order": "none"}, "notes_on_the_results": {"notes": ["The bands are r²SCAN's, corrected by a fit to HSE06's own levels at 39 k-points. Near the edges the fit misses a point that is left out of it by about 5 meV, on average.", "The bands have a gap of 0.66 eV, against a gap of 0.31 eV in r²SCAN with spin–orbit coupling. HSE06 was made self-consistent on a thin k-mesh, which can widen a narrow gap by about 0.05 eV.", "Within 0.3 eV of their bottom, the conduction bands have minima at a point near k = (0.4, 0, 0.98) (6 valleys) and at Γ (one valley, 0.06 eV higher). Here k is in the reciprocal axes of the conventional cell. Valleys with a barrier of under 15 meV between them count as one. Where two bands cross, the interpolation can make the crossing look like a valley.", "The sums count the calculated bands' states within 1.2 eV of the band edges, with BoltzTraP2's limit on the Fermi function's argument (fd._FD_XMAX) set to 60. For the second set, our script finds the mean squared velocity at each energy in bins of 0.005 meV, on up to eight randomly shifted k-meshes.", "BoltzTraP2 interpolated the bands from 2,172 k-points that symmetry leaves distinct, and misses further points near the edges by about 1 meV. The crystal's lattice planes lie up to 10.9 Å apart, so each k-point near a band edge was put on a line of 16 across the zone, at right angles to those planes. As a check, the sums were repeated with lines of half as many, and with a Fourier series that is smoother from one line to the next, each time with other random shifts. That changes the given tables of Seebeck coefficients and conductivities by 1% or less, with a coefficient's size taken as at least 86 μV/K and at most 500.", "The undoped crystal's own electrons and holes change the coefficient by 10 μV/K or more up to 10¹⁹ per cm³ at 900 K, and the second set's often at heavier doping and lower temperature too. Those values hang on the gap, and on giving electrons and holes the same relaxation time.", "The undoped values hang on the gap, and the coefficient above all on the assumption that electrons and holes have the same relaxation time. At 300, 600 and 900 K the two sets disagree even in its sign, so the bands alone don't settle it. At 300 and 600 K they hold only for a perfect crystal, since a real one's defects can outnumber so few carriers.", "The remaining notes are on the crystal's structure and ground state.", "In r²SCAN, a gap as narrow as this crystal's is often half the real one, or less."]}, "run_times": {"this_property": ["r²SCAN+SOC single point with band energies, 6 runs (8 atoms, 121 k-points): from 15 s (bands at 42 k-points) to 30 s (bands at 118 k-points) on 16 vCPUs (AMD EPYC), summing to 2.0 min.", "r²SCAN+SOC single point with band energies, 2 runs (8 atoms, 121 k-points): 15 s (bands at 4 k-points) and 20 s (bands at 5 k-points) on 4 vCPUs (AMD EPYC).", "Gaussian-process model of a hybrid's correction to the bands, 3 runs: 1 to 2 s each on 4 vCPUs (AMD EPYC), summing to 5 s.", "HSE06+SOC single point with band energies, 2 runs (8 atoms, 25 k-points, light settings): 76 s (bands at 15 k-points) and 89 s (bands at 19 k-points) on 16 vCPUs (AMD EPYC).", "r²SCAN+SOC single point with band energies, 12 runs (8 atoms, 121 k-points): from 23 s (bands at 139 k-points) to 51 s (bands at 138 k-points) on 16 vCPUs (Intel Xeon), summing to 7.2 min.", "BoltzTraP2, band interpolation and Boltzmann transport, 3 runs (8 atoms, 9 bands): from 82 s to 2.1 min (both of those: 2,172 irreducible k-points) on 4 vCPUs (AMD EPYC), summing to 5.0 min.", "BoltzTraP2, band interpolation and search for valleys (8 atoms, 9 bands, 516 irreducible k-points): 29 s on 4 vCPUs (AMD EPYC).", "Together these used 3.6 vCPU-hours."]}}